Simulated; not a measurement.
{"step": "Al(acac)(CH3)* → Al(acac)* + CH3*", "abbreviations": {"acac": "acetylacetonate, C5H7O2"}, "face": "IrAl(110)", "about": "Part of a network of reactions for the thermal atomic layer deposition of IrAl on itself. The slab was cut from the crystal at rev-vdW-DF2's lattice (a = 3.006 Å), and is 6.5 Å thick, with its lowest 50% of atoms held and Al and Ir outermost. In rev-vdW-DF2 it had the lowest surface energy, by only 1 to 3%, of 8 endings of 5 low-index faces that aren't polar, each in its smallest cell, at chemical potentials midway between those of the film's equilibria with its two neighbouring solids. In rev-vdW-DF2's tests of this slab with Cl, CO and an adatom, a finer k-mesh than the energies' moved an energy of adsorption by up to 0.04 eV (2.2%), a wider cell (where the site was the same) by 0.02 eV (1.0%), and more held layers by 0.08 eV (4.1%), where the percentages are of those energies' mean size.", "method": "Plane-wave PAW DFT in our DFT code. rev-vdW-DF2 made the structures and vibrations, from starts that learned potentials proposed, and r²SCAN+rVV10, optB88-vdW and RPBE are single points on those structures. optB88-vdW is close kin to rev-vdW-DF2, so their agreement shows little, and RPBE has no dispersion, so it binds large fragments too weakly. A star marks what is adsorbed. Each fragment is alone in its cell on a clean face, where a film that grows is crowded and rough. Energies are electronic, with no zero-point energy unless they say so. The slab is Al32Ir32, with its lowest 32 atoms held, in a cell of 1.02 nm² by 27.5 Å, with a dipole correction. Its k-mesh is 2×2 shifted for structures and 3×3 for energies, which are extrapolated from a Gaussian smearing of 0.2 eV. Each energy had a search for lower electronic states. rev-vdW-DF2's also tested for a magnet, and the other methods have spin only where it found one. Wavenumbers are with the slab held still, so by the reduced mass the stretch of a bond to one of its atoms is too low, by up to about half where that atom is much the lighter. Reactants and products are each at their lowest found, and apart, from runs that aren't among those timed here. Atoms count as bonded within 1.22 times the sum of their covalent radii plus 0.1 Å, and hollows of different stacking aren't told apart.", "search": "The learned potential PET-MAD began 18 scans and 40 guesses with the bonds half made, and refined the lowest, which it also tried at 24 other places. Another learned potential climbed from 32 copies of the lowest tops. DFT tried 3 of the lowest paths, and a lower one may exist. Moves between sites and conformers are taken to be faster than the step. One calculator jumped between all these structures, which is the likely cause of any warning on its trajectory's energy.", "known_errors": ["Against 15 barriers of small molecules on Ru, Rh, Ir and NiAl, derived from measurements (three are those of functionals that match molecular beams, one of them RPBE), the mean absolute error was 0.41 eV (46% of the mean size) in rev-vdW-DF2, 0.50 (55%) in r²SCAN+rVV10, 0.35 (39%) in optB88-vdW and 0.16 (18%) in RPBE. On average rev-vdW-DF2 put the 7 from the gas 0.56 eV (77%) too low, the 5 splittings on the surface 0.29 eV (31%) too low and the 3 recombinations 0.28 eV (22%) too high. In rev-vdW-DF2, 29 differences between them of over 0.2 eV (0.87 on average) were 58% off, and 86% had the right sign. So rev-vdW-DF2 missed our pass mark (0.2 eV and 25%, with differences under 50% off and 85% right in sign). RPBE met it. Trends between faces are barely tested. No measured case had a halogen, a precursor or a large ligand, or was on Mo or a silicide.", "In all 26 whole reactions that were checked against tabulated enthalpies (of metal halides, carbonyls and RuO₄), all four methods put the way from the gaseous precursor to the film too far uphill, by a mean 1.6 to 1.9 eV a molecule (47% to 57% of the mean size). Their spread doesn't show this error, and how it's shared among the steps is unknown.", "A random 162 steps were searched again on PET-MAD alone, about three times as hard and from another seed. In rev-vdW-DF2 its top was over 0.1 eV lower (about 14% of a typical barrier) in 24, and that much higher in 11. Only 10 of the lower ones were converged saddles that lead to the products, and those were at most 0.5 eV lower.", "As a test of the program alone, VASP made r²SCAN+rVV10 single points on the same structures for 1099 steps of smaller fragments without spin. Its barriers differed from our DFT code's by a mean 0.004 eV (0.6% of their mean size), and by at most 0.03."], "outcome": "The top is a saddle that was converged on DFT's forces, with a negative curvature along its mode. DFT relaxations from its two sides gave the structures before and after it. Those could stop at 0.05 eV/Å, so either may be a shelf and no true minimum.", "top_above_the_reactants_eV": {"r²SCAN+rVV10": 0.84, "optB88-vdW": 0.95, "RPBE": 0.05}, "reaction_energy_eV": {"rev-vdW-DF2": 0.25, "r²SCAN+rVV10": 0.27, "optB88-vdW": 0.24, "RPBE": -0.76, "range": "1.03 eV, 271% of their mean size (0.03 eV without RPBE)", "signs": "differ, but only by RPBE's"}, "rates": {"about": "By transition-state theory, at kT/h over the highest in free energy of the top and the two sides, with no tunnelling, diffusion or count of equivalent paths. Where two fragments meet, a constant is per site, and is to be multiplied by both coverages. The adsorbate's atoms vibrate harmonically on a rigid slab, with imaginary modes and those under 50 cm⁻¹ raised to that, which understates the entropy of what is loosely bound.", "°C": [200, 300, 400], "forward": {"rev-vdW-DF2_zero_point_change_to_the_top_eV": -0.03, "rev-vdW-DF2_prefactor_over_the_top_at_300_°C_per_s": "7.3e+14", "log10_rate_constant_per_s": {"rev-vdW-DF2": [5.5, 7.2, 8.4], "r²SCAN+rVV10": [6.2, 7.8, 8.9], "optB88-vdW": [5.0, 6.8, 8.0], "RPBE": [13.0, 13.1, 13.1], "range": [8.0, 6.3, 5.1], "range_without_RPBE": [1.2, 1.0, 0.9]}}, "backward": {"rev-vdW-DF2_zero_point_change_to_the_top_eV": -0.06, "rev-vdW-DF2_prefactor_over_the_top_at_300_°C_per_s": "7.1e+11", "log10_rate_constant_per_s": {"rev-vdW-DF2": [5.6, 6.7, 7.5], "r²SCAN+rVV10": [6.5, 7.4, 8.1], "optB88-vdW": [4.9, 6.1, 7.0], "RPBE": [2.3, 3.7, 4.7], "range": [4.2, 3.7, 3.4], "range_without_RPBE": [1.6, 1.3, 1.1]}}}, "in_rev-vdW-DF2": {"apart": {"Al(acac)(CH3)*": "Al to 2 Al and 1 Ir; C to 1 Ir (×3); O to 1 Al (×2)", "Al(acac)*": "Al to 2 Al and 2 Ir", "CH3*": "C to 1 Ir"}, "along_the_path": {"before": {"eV_against_the_top_on_the_structures_mesh": -0.45, "parting_Al1–C2_Å": 2.24, "bonded": "Al to 2 Al and 2 Ir; C to 1 Ir"}, "top": {"eV_against_the_top_on_the_structures_mesh": 0.0, "parting_Al1–C2_Å": 3.54, "bonded": "Al to 2 Al and 2 Ir; C to 1 Al and 1 Ir"}, "after": {"eV_against_the_top_on_the_structures_mesh": -0.78, "parting_Al1–C2_Å": 4.66, "bonded": "Al to 2 Al and 2 Ir; C to 1 Ir"}}, "at_the_top": {"bonds_to_the_slab_Å": {"Al1–Ir(s)": [2.38, 2.61], "Al1–Al(s)": [2.9, 2.97], "C2–Ir(s)": [2.33], "C2–Al(s)": [2.36]}, "own_bonds_Å": {"C6–C10": 1.49, "Al1–O11": 1.83, "C10–O11": 1.29, "C10–C12": 1.4, "C12–C14": 1.4, "C14–C15": 1.5, "Al1–O19": 1.83, "C14–O19": 1.29}, "bader_charge_e": 0.85, "bader_charges_e": {"Al1": 2.17, "C2": -0.46, "C6": 0.02, "C10": 0.73, "O11": -1.31, "C12": -0.05, "C14": 0.73, "C15": 0.02, "O19": -1.31}, "work_function_eV": {"clean": 5.22, "with_it": 3.18}, "d_band_centre_of_the_bonded_atoms_when_clean_eV": -1.69, "largest_move_of_a_slab_atom_Å": 0.19, "wavenumbers_cm-1": "190i 23 34 49 97 100 105 123 141 148 159 167 225 263 299 348 359 398 412 450 534 542 600 644 660 684 784 935 937 1003 1007 1016 1018 1144 1171 1280 1283 1342 1348 1362 1388 1411 1414 1423 1432 1502 1519 2660 2885 2940 2948 2998 2998 3002 3050 3055 3120", "structure_Å": "Al1 0.00 0.00 1.85; C2 -1.42 -3.25 1.68; H3 -0.56 -3.82 2.09; H4 -2.35 -3.84 1.93; H5 -1.53 -2.33 2.28; C6 -2.88 0.71 4.70; H7 -3.70 0.59 3.97; H8 -2.75 1.80 4.83; H9 -3.16 0.25 5.65; C10 -1.64 0.13 4.11; O11 -1.23 0.68 3.02; C12 -0.96 -0.94 4.72; H13 -1.37 -1.36 5.64; C14 0.24 -1.47 4.21; C15 0.97 -2.56 4.92; H16 1.94 -2.18 5.27; H17 0.41 -2.96 5.77; H18 1.19 -3.37 4.21; O19 0.79 -1.05 3.12; Al(s) -1.89 1.04 -0.10; Al(s) 1.70 -1.49 -0.09; Ir(s) -1.01 -1.46 -0.07; Ir(s) 0.79 1.00 -0.16; Al(s) -0.02 -3.94 -0.08; Ir(s) -2.69 -3.80 -0.18"}}, "run_times": ["a search for a fragment's poses with the learned potential PET-MAD (83 atoms): 468 s on 16 vCPUs (AMD EPYC).", "a search for a step's saddles with the learned potential PET-MAD (83 atoms): 1,022 s on 16 vCPUs (AMD EPYC).", "rev-vdW-DF2 search for a saddle and its ends in our DFT code, with the learned potential PET-MAD choosing the steps, 2 runs (83 atoms): 634 to 653 s each on 16 vCPUs (AMD EPYC).", "rev-vdW-DF2 relaxation of a slab in our DFT code (64 atoms): 18 s on 16 vCPUs (AMD EPYC).", "rev-vdW-DF2 single point on a slab in our DFT code, with a search for lower electronic states, 3 runs (64 to 83 atoms): 29 to 277 s each on 16 vCPUs (AMD EPYC).", "r²SCAN+rVV10 single point on a slab in our DFT code, with a search for lower electronic states, 2 runs (64 to 83 atoms): 106 to 118 s each on 16 vCPUs (AMD EPYC).", "optB88-vdW single point on a slab in our DFT code, with a search for lower electronic states, 2 runs (64 to 83 atoms): 46 to 152 s each on 16 vCPUs (AMD EPYC, Intel Xeon).", "RPBE single point on a slab in our DFT code, with a search for lower electronic states, 2 runs (64 to 83 atoms): 36 to 41 s each on 16 vCPUs (AMD EPYC).", "searches for saddles and their ends with a learned potential, and not DFT (83 atoms): 30 s on one shared H100.", "rev-vdW-DF2 force constants of an adsorbate by finite differences in our DFT code, 4 runs (83 atoms): 347 to 1,293 s each on 16 vCPUs (AMD EPYC, Intel Xeon)."]}